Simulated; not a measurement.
{"formula": "Mg3MnI8", "space_group": "R-3m", "property": "band gap", "method": {"name": "HSE06, without phonons or spin–orbit coupling, but for the values that name the coupling", "program": "dft", "known_error": "We have no test on such magnets, and in our tests on 44 magnetic insulators of 3d metals HSE06 missed the measured gap by 0.7 eV on average."}, "notes": ["Whether the gap is direct is judged in the zone of the magnetic cell, which is twice as large as the crystal's primitive cell and folds its bands.", "Excitations within a partly filled d shell can absorb light far below this gap.", "That is with the moments along c, and is only an estimate, since a magnet's band edges may be other states in the two methods.", "The remaining notes are on the crystal's structure and ground state.", "r²SCAN+U+rVV10 can choose the wrong magnetic order, or give one to a crystal that really has none."], "structure": {"cell": {"a": 8.302, "c": 20.682}, "sites": [["Mg", "9d", 0.5, 0, 0.5], ["Mn", "3b", 0, 0, 0.5], ["I", "6c", 0, 0, 0.2474], ["I", "18h", 0.1666, 0.8334, 0.5807]], "relaxed_in": "r²SCAN+U+rVV10 (U = 1.7 eV on Mn)", "starting_structure": "a calculated one from the Alexandria database"}, "values": {"band_gap_eV": 3.78, "gap_type": "direct", "least_direct_gap_eV": 3.78, "band_gap_with_spin_orbit_eV": 3.71, "sizes_of_the_largest_moments_within_atomic_spheres_μB": {"Mn": 4.62}}, "ground_state": {"method": "r²SCAN+U+rVV10", "program": "dft", "energy_above_hull_meV_per_atom": 1, "band_gap_eV": 3.31, "band_gap_with_spin_orbit_eV": 3.24, "magnetic_order": "antiferromagnetic"}, "notes_on_the_results": {"notes": ["The gap with spin–orbit coupling is HSE06's, less the 0.07 eV that the coupling takes from the gap in r²SCAN+U+rVV10 on this structure.", "The remaining notes are on the crystal's structure and ground state.", "The crystal's relaxation began in space group C2/m with 12 atoms in the primitive cell, and ended within 0.03 Å of the higher symmetry of space group R-3m.", "The spins lie 8.3 Å or more apart and hardly couple, so they would be paramagnetic at all but the lowest temperatures."]}, "run_times": {"this_property": ["HSE06 single point with band energies (24 atoms, 8 k-points, bands at 4 k-points, spin-polarised): 2.1 min on 32 vCPUs (Intel Xeon).", "PBEsol+U single point (24 atoms, 4 k-points, spin-polarised): 15 s on 4 vCPUs (Intel Xeon).", "HSE06 single point (24 atoms, 8 k-points, spin-polarised): 35 s on 32 vCPUs (Intel Xeon).", "Together these used 86 vCPU-minutes."]}}